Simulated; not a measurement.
{"formula": "MnInF5", "space_group": "C2/c", "property": "lattice thermal conductivity", "of": {"temperature_K": 300}, "method": {"name": "harmonic phonons by finite displacements in r²SCAN+U", "program": "Our DFT code for the forces and phonopy 4.13 for the interpolation, with our own scripts for the force constants and sums", "known_error": "In our tests of r²SCAN, 11 of 136 crystals with a measured structure had an imaginary mode, and in 7 crystals whose lowest mode was at 20i to 73i cm⁻¹, VASP's lay within 9 cm⁻¹ of it."}, "notes": ["Wavevectors q are in the reciprocal axes of the conventional cell.", "The remaining notes are on the crystal's structure and ground state.", "In our tests on five chlorides and bromides, the gap in r²SCAN with a U was up to 1.5 eV too narrow. We have tested no fluoride, whose gap may be several eV too narrow.", "r²SCAN+U can choose the wrong magnetic order, or give one to a crystal that really has none."], "values": {"conductivity_W_per_m_K": null}, "structure": {"cell": {"a": 8.978, "b": 6.526, "c": 7.869, "beta": 116.07}, "sites": [["Mn", "4e", 0, 0.472, 0.25], ["In", "4a", 0, 0, 0], ["F", "4e", 0, 0.1211, 0.25], ["F", "8f", 0.0262, 0.3068, 0.9563], ["F", "8f", 0.2498, 0.4532, 0.3602]], "relaxed_in": "r²SCAN+U (U = 1.7 eV on Mn)", "starting_structure": "a calculated one from the Alexandria database"}, "ground_state": {"method": "r²SCAN+U", "program": "our DFT code", "energy_above_hull_meV_per_atom": 39, "magnetic_order": "antiferromagnetic"}, "notes_on_the_results": {"notes": ["No conductivity was calculated, since the Boltzmann equation needs every phonon to be real.", "There are imaginary modes at 2 of the 6 wavevectors that were calculated. The lowest calculated mode is 52i cm⁻¹ at q = (1/2, 1/2, 0). It has 42% of its kinetic energy on F, 36% on Mn and 22% on In, and moves the atoms mostly along c. F moves furthest. So the crystal would distort at 0 K, unless zero-point motion prevents it. Heat can make such a structure stable, which harmonic phonons can't show."]}, "run_times": {"this_property": ["Our DFT code, r²SCAN+U single point (14 atoms, 96 k-points, spin-polarised): 50 s on 4 vCPUs (AMD EPYC).", "Our DFT code, r²SCAN+U single point, 107 runs (spin-polarised): from 11 s (14 atoms, 96 k-points) to 40 s (28 atoms, 48 k-points) on 16 vCPUs (AMD EPYC), summing to 45 min.", "Our DFT code, PBEsol+U single point (14 atoms, 48 k-points, spin-polarised): 13 s on 4 vCPUs (AMD EPYC).", "Our DFT code, PBEsol+U single point (14 atoms, 192 k-points, spin-polarised): 16 s on 16 vCPUs (AMD EPYC).", "Our DFT code, PBEsol+U relaxation (14 atoms, 48 k-points, spin-polarised, 6 steps): 9 s on 16 vCPUs (AMD EPYC).", "Our DFT code, PBEsol+U single point with band energies, 2 runs (14 atoms, 192 k-points, spin-polarised): 19 s (bands at 11 k-points) and 23 s (bands at 109 k-points) on 16 vCPUs (AMD EPYC).", "Our DFT code, PBEsol+U DFPT permittivity and Born charges with their ground state (14 atoms, 75 k-points, further k-points of its own for the field's response, spin-polarised): 43 s on 16 vCPUs (AMD EPYC).", "phonopy, phonon spectrum and thermal properties from given force constants (14 atoms): 7 s on 4 vCPUs (AMD EPYC).", "phonopy, phonon density of states from given force constants (14 atoms): 4 s on 4 vCPUs (AMD EPYC).", "Together these used 13 vCPU-hours."]}}